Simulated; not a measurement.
{"formula": "RbAgCl2", "space_group": "Cmcm", "property": "electric field gradients and quadrupole couplings", "method": {"name": "r²SCAN+rVV10", "program": "dft", "known_error": "In our tests on 74 crystals, 83 quadrupole couplings of various elements lay typically 10% from the measured ones, and within 25% four times in five, though small ones can be far off."}, "notes": ["The gradients are for atoms at rest. Vzz is the tensor's principal value of largest size. A coupling is the size of eQVzz/h, for the isotope's tabulated quadrupole moment Q (Stone, IAEA, INDC(NDS)-0833, 2021). A site's number counts its element's sites in the structure's order.", "The remaining notes are on the crystal's structure and ground state.", "r²SCAN+rVV10 puts Cu's and Ag's filled d levels too high, so such a compound's gap is typically 1 to 2 eV too narrow, and can close."], "caution": "Some of these results are doubtful; see the notes after them.", "values": {"sites": {"Rb": {"Vzz_1e21_V_per_m2": 1.84, "asymmetry": 0.92, "isotope": "87Rb", "quadrupole_coupling_size_MHz": 5.93, "highest_NQR_line_MHz": 3.36}, "Ag": {"Vzz_1e21_V_per_m2": 4.94, "asymmetry": 0.42}, "Cl1": {"Vzz_1e21_V_per_m2": 9.65, "asymmetry": 0.11, "Vzz_axis": "towards a neighbouring Ag", "isotope": "35Cl", "quadrupole_coupling_size_MHz": 19.1, "highest_NQR_line_MHz": 9.56}, "Cl2": {"Vzz_1e21_V_per_m2": 7.85, "asymmetry": 0.69, "Vzz_axis": "along a", "isotope": "35Cl", "quadrupole_coupling_size_MHz": 15.5, "highest_NQR_line_MHz": 8.34}}}, "structure": {"cell": {"a": 4.369, "b": 14.613, "c": 7.155}, "sites": [["Rb", "4c", 0, 0.3852, 0.25], ["Ag", "4c", 0, 0.1296, 0.25], ["Cl", "4a", 0, 0, 0], ["Cl", "4c", 0, 0.7176, 0.25]], "relaxed_in": "r²SCAN+rVV10", "starting_structure": "a calculated one, made by putting other elements into a structure from the Materials Project or the Crystallography Open Database and relaxing it with the learned potential PET-OMat"}, "ground_state": {"method": "r²SCAN+rVV10", "program": "dft", "energy_above_hull_meV_per_atom": 22, "magnetic_order": "none"}, "notes_on_the_results": {"notes": ["By Löwdin's projections, Cl1's p orbital along the axis of Vzz holds 1.83 electrons, and the two across it 1.95 each on average; Cl2's p orbital along the axis of Vzz holds 1.82 electrons, and the two across it 1.93 each on average. These counts move charge from anions to cations, so they compare only between sites with like neighbours, and to about 0.03 electron. In our tests an imbalance of under 0.2 electron followed the gradient poorly.", "Where the asymmetry is near 1, Vzz's sign and axis say little.", "The remaining notes are on the crystal's structure and ground state.", "Another structure of this formula, one built by analogy with a form of CsAgCl₂, in space group Cmcm too but with its atoms arranged differently, lies 15 meV per atom below the crystal."]}, "run_times": {"this_property": ["r²SCAN+rVV10 single point with electric field gradients (8 atoms, 160 k-points): 13 s on 4 vCPUs (Intel Xeon).", "r²SCAN+rVV10 single point (8 atoms, 160 k-points): 22 s on 4 vCPUs (Intel Xeon).", "Together these used 2.3 vCPU-minutes."]}}